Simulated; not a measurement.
{"formula": "IrCu3Zn4", "space_group": "Pmma", "property": "plasma frequency and Fermi velocity", "method": {"name": "r²SCAN", "program": "The DFT code and BoltzTraP2 26.3.1", "known_error": "In our tests on 28 metals, its plasma frequencies missed the measured ones by 13% in the median and were mostly too high, most of all in the magnets Fe and FeSn, at 1.7 and 2.6 times the measured."}, "notes": ["BoltzTraP2 interpolated the bands from 8283 irreducible k-points. The sums over the Fermi surface are at 300 K, without spin–orbit coupling. The plasma frequency is Drude's, unscreened. All electrons are taken to have one mean free path λ, which isn't calculated. Correlations that make electrons heavier are left out."], "caution": "The crystal's structure or ground state is in some doubt; see the notes after the results.", "values": {"plasma_frequency_eV": 5.78, "rms_fermi_velocity_1e5_m_per_s": 6.97, "resistivity_times_mean_free_path_1e-16_ohm_m2": 11.3, "lowest_plasma_frequency_eV": 4.63, "highest_plasma_frequency_eV": 6.44, "resistivity_times_mean_free_path_along_best_axis_1e-16_ohm_m2": 9.59, "resistivity_times_mean_free_path_along_worst_axis_1e-16_ohm_m2": 16.4}, "structure": {"cell": {"a": 8.552, "b": 5.443, "c": 4.412}, "sites": [["Ir", "2a", 0, 0, 0], ["Cu", "2b", 0, 0.5, 0], ["Cu", "2e", 0.25, 0, 0.3785], ["Cu", "2f", 0.25, 0.5, 0.3747], ["Zn", "4h", 0, 0.2533, 0.5], ["Zn", "4k", 0.25, 0.2539, 0.8838]], "relaxed_in": "r²SCAN", "starting_structure": "a calculated one from the Alexandria database"}, "ground_state": {"method": "r²SCAN", "program": "dft", "energy_above_hull_meV_per_atom": 42, "magnetic_order": "none"}, "notes_on_the_results": {"notes": ["The plasma frequency is 6.44 eV along c, 6.11 along a and 4.63 along b, with a root mean square of 5.78. On their own k-mesh, these sums have 0.34 states per eV and atom at the Fermi level.", "The resistivity times λ is 9.59 × 10⁻¹⁶ Ω m² along c, 10.0 along a and 16.4 along b, with a harmonic mean of 11.3.", "The remaining notes are on the crystal's structure and ground state.", "Started from a learned potential's guess instead, DFT relaxes the crystal into another form, with space group P4/mmm and 12.80 Å³ per atom, which is 4 meV per atom lower."]}, "run_times": {"this_property": ["r²SCAN single point with band energies, 24 runs (16 atoms, 240 k-points): from 16 s (bands at 180 k-points) to 2.2 min (bands at 828 k-points) on 16 vCPUs, summing to 21 min.", "BoltzTraP2, band interpolation and Boltzmann transport, 5 runs (16 atoms, 9 bands): from 8 s (180 irreducible k-points) to 66 s (3,000 irreducible k-points) on 4 vCPUs (AMD EPYC), summing to 1.8 min.", "BoltzTraP2, band interpolation and Boltzmann transport (16 atoms, 9 bands, 8,283 irreducible k-points): 4.0 min on 32 vCPUs (AMD EPYC).", "Together these used 7.8 vCPU-hours."]}}